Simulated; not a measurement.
{"formula": "YNbO4", "space_group": "C2/c", "property": "point defect", "of": {"defect": "Zr on Y's site"}, "method": {"name": "HSE06 supercell at one k-point, with the atoms held where r²SCAN left them after a search in PBEsol, and corrected for its size", "program": "VASP 6.6.1, with our DFT code for the band gap and the permittivities, and pydefect 0.10.1 for the correction", "known_error": "Twenty donors' levels were 0.13 eV from measured ones on average, but the eight deeper than 0.1 eV were 0.3 off and the worst 1.2."}, "notes": ["Charges from +1 to −3 were calculated, in a supercell of 60 atoms whose images lie 9.8 Å apart. There, at one mean-value k-point, away from Γ, VASP relaxed 17 defect structures with PBEsol, and then, with r²SCAN, the best at each charge that the defect held. A relaxation stops, often at its first step in the second functional, once it is predicted to gain under 4 meV more in the first or 8 meV in the second, and that gain is counted. One that runs out of steps may have up to 50 meV left. The size correction (after Kumagai and Oba) uses a static permittivity of 13 to 30 by axis.", "Where Zr has a partly filled d or f shell, its levels are less sure, since its structures and spins are r²SCAN's, and a hybrid too can misplace such a shell.", "Only the nearest neighbours are listed, so longer bonds may be left out.", "In such a compound of Nb, HSE06's gap may be too wide as well as too narrow, and the levels' depths err with it.", "The remaining notes are on the crystal's structure and ground state.", "In a wide-gap oxide of Ti, V, Nb, Ta, Mo or W, the gap in r²SCAN is typically 0 to 15% below the measured edge of absorption, by our tests."], "values": {"host_band_gap_eV": 5.24, "stable_charges": [1, 0], "further_charges_may_be_stable": true, "transition_levels": [{"charges": "+1/0", "above_valence_band_eV": 4.31, "below_conduction_band_eV": 0.93}]}, "structure": {"cell": {"a": 7.084, "b": 10.985, "c": 5.093, "beta": 131.81}, "sites": [["Y", "4e", 0, 0.1285, 0.25], ["Nb", "4e", 0, 0.6081, 0.25], ["O", "8f", 0.1604, 0.2896, 0.6617], ["O", "8f", 0.2469, 0.4675, 0.2017]], "relaxed_in": "r²SCAN", "starting_structure": "a measured one from the Crystallography Open Database"}, "ground_state": {"method": "r²SCAN", "program": "our DFT code", "energy_above_hull_meV_per_atom": 0, "magnetic_order": "none"}, "notes_on_the_results": {"notes": ["VASP then ran HSE06 on two of the defect's structures and on the perfect cell, with the atoms held. Those are the states that were stable in r²SCAN or might become so, and the hybrid hasn't tested any other charge. The valence-band top is the perfect cell's highest level, moved by r²SCAN's step from its k-point to the true top, and the gap of 5.2 eV is HSE06's by our DFT code.", "As the Fermi level rises through the gap, the defect's charge goes from +1 to 0. (+1/0) lies 4.31 eV above the valence-band top and 0.93 eV below the conduction-band bottom. No negative state was found to be stable in the gap (but no starting structure put a second electron into the first one's distortion).", "Counting from the valence-band top, the study from r²SCAN's energies, in the same gap, has (+1/0) at 4.24 eV. That study's energy at a charge of 0 isn't plain r²SCAN's, whose self-interaction tends to spread a carrier. The trapped electron's energy is taken from its orbital, as calculated in the same structure without that carrier.", "At a charge of +1, it has 8 O at 2.17 to 2.32 Å, where Y had 8 O at 2.31 to 2.41 Å. At a charge of 0, with one unpaired electron and 89% of the atoms' spin on one Nb, it has 8 O at 2.07 to 2.41 Å, where Y had 8 O at 2.31 to 2.41 Å.", "With self-interaction taken out, the study in r²SCAN traps an electron 0.99 eV from the conduction-band bottom, at a charge of 0. Methods can differ by half an eV or more on such a carrier, even on one structure."]}, "run_times": {"this_property": ["Our DFT code, r²SCAN single point (12 atoms, 75 k-points): 4 s on 4 vCPUs (Intel Xeon).", "Our DFT code, HSE06 single point with band energies (12 atoms, 45 k-points, bands at 6 k-points): 35 s on 16 vCPUs (Intel Xeon).", "Our DFT code, r²SCAN single point with band energies (12 atoms, 128 k-points, bands at 4 k-points): 9 s on 4 vCPUs (Intel Xeon).", "Our DFT code, r²SCAN DFPT Γ-point phonons, permittivity and Born charges with their ground state (12 atoms, 75 k-points): 2.4 min on 16 vCPUs (Intel Xeon).", "pydefect, finite-size charge corrections, 26 runs: 1 to 3 s each on 4 vCPUs, summing to 54 s.", "Its runs, timed or not, include those on the perfect crystal, and the semilocal search for the defect's structures."]}}